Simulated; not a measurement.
{"formula": "Pd2PtAu2", "space_group": "C2/m", "property": "relaxed structure and formation energy", "method": {"name": "r²SCAN", "program": "our DFT code", "known_error": "On alloys and other crystals with few anions or none in our tests, it missed measured formation enthalpies by 0.05 eV per atom and volumes by 1.5% on average. Its competing phases and elements may have used any of our builds. Put on one zero, their energies agreed within 0.13 meV per atom in nine of ten, but about one magnetic run in fifty ended in another state."}, "notes": ["A learned potential took the relaxation's first steps, and DFT finished it. No distortion of lower symmetry was looked for, except any that an order of spins or orbitals brings, so the crystal may be unstable against one.", "The values with spin–orbit coupling rest on a further run, with no atom moved and the spins started along c. All the others leave it out. In our tests on six compounds, our DFT code and VASP differed by 0.01 eV per atom on average in the coupling's effect on the formation energy.", "The hull is built from a list of measured and predicted phases of these elements, in the same method. Most of those were relaxed by a learned potential and then loosely by DFT, which in a few left the potential's cell as it was.", "In our tests the cohesive energies of 22 transition metals missed by 0.4 eV per atom on average, and a compound carries its elements' errors in proportion.", "The states at the Fermi level are averaged over about 0.1 eV.", "The formation energy is relative to fcc Pd (ferromagnetic in r²SCAN, unlike the real metal; the moments lower that metal by about 10 meV per Pd atom), fcc Pt and fcc Au.", "Our list of phases has no other structure of this formula, so none was compared."], "caution": "Some of these results are doubtful; see the notes after them.", "values": {"formation_energy_eV_per_atom": 0.007, "energy_above_hull_meV_per_atom": 96, "cohesive_energy_eV_per_atom": 4.14, "band_gap_eV": 0.0, "states_at_fermi_level_per_eV_per_atom": 0.99, "unenhanced_sommerfeld_coefficient_mJ_per_K2_per_mol_of_atoms": 2.33, "density_g_per_cm3": 16.48, "volume_Å3_per_atom": 16.16, "magnetic_order": "ferromagnetic", "kind_of_order_is_decided_in_this_method": false, "net_moment_μB_per_formula_unit": 0.47, "formation_energy_with_spin_orbit_eV_per_atom": -0.003, "band_gap_with_spin_orbit_eV": 0.0, "dimensions_of_bonding": 3, "is_polar": false, "nearest_neighbours_Å": {"Pd–Au": 2.74, "Pd–Pt": 2.76}, "neighbours": {"Pd": "5 Au (1 at 2.74, 3 at 2.78 and 1 at 2.86 Å), 3 Pt (2 at 2.76 and 1 at 2.77 Å) and 2 Pd at 2.80 and 2.84 Å", "Pt": "6 Pd (4 at 2.76 and 2 at 2.77 Å) and 4 Au (2 at 2.79 and 2 at 2.84 Å)", "Au": "5 Pd (1 at 2.74, 3 at 2.78 and 1 at 2.86 Å), 3 Au (2 at 2.78 and 1 at 2.79 Å) and 2 Pt at 2.79 and 2.84 Å"}, "lowest_mixture_of_other_formulas": [{"formula": "PdAu", "space_group": "I4_1/amd", "share_of_atoms": 0.8, "formation_energy_eV_per_atom": -0.111, "structure_is_from": "our own calculations"}, {"formula": "Pt", "share_of_atoms": 0.2}], "energy_above_that_mixture_meV_per_atom": 96}, "structure": {"cell": {"a": 7.423, "b": 4.76, "c": 4.885, "beta": 110.58}, "sites": [["Pd", "4i", 0.3985, 0, 0.193], ["Pt", "2a", 0, 0, 0], ["Au", "4i", 0.201, 0, 0.6022]], "relaxed_in": "r²SCAN", "before_relaxation": {"source": "a calculated one from the Alexandria database", "space_group": "C2/m", "cell": {"a": 7.501, "b": 4.786, "c": 4.951, "beta": 110.97}, "sites": [["Pd", "4i", 0.3985, 0, 0.1928], ["Pt", "2a", 0, 0, 0], ["Au", "4i", 0.201, 0, 0.6025]]}}, "notes_on_the_results": {"notes": ["The magnetic order is undecided, since the lowest states are too close to rank with confidence. DFT often gives a metal weak moments that the real one lacks, so this one's may not be real.", "Its states at the Fermi level have no value with spin–orbit coupling, since the ground state and the further runs with it and without it don't all have the same net moment, which may or may not be the coupling's doing.", "The moments vanish in a run with spin–orbit coupling, so the magnetic order that is given may exist only without it."]}, "run_times": {"relaxation_and_ground_state": ["The learned potential PET-MAD, first guess at the structure, which DFT may not use (5 atoms): 9 s on 4 vCPUs (AMD EPYC).", "Our DFT code, r²SCAN single point, 6 runs (5 atoms): from 14 s (384 k-points, light settings) to 37 s (1,089 k-points) on 4 vCPUs (Intel Xeon), summing to 2.5 min.", "Our DFT code, r²SCAN single point, 11 runs (spin-polarised): from 8 s to 70 s (both of those: 10 atoms, 192 k-points, light settings) on 16 vCPUs, summing to 4.7 min.", "Our DFT code, r²SCAN relaxation, 2 runs (5 atoms, 5 steps): 19 s (1,089 k-points) and 27 s (480 k-points, spin-polarised) on 16 vCPUs (Intel Xeon).", "Our DFT code, r²SCAN single point with band energies (5 atoms, 1,089 k-points, bands at 756 k-points, spin-polarised): 38 s on 16 vCPUs (Intel Xeon).", "Our DFT code, r²SCAN single point with density of states (5 atoms, 245 k-points, 1,960-point k-mesh for the density of states, spin-polarised): 8 s on 16 vCPUs (AMD EPYC).", "Our DFT code, r²SCAN+SOC single point with density of states, 2 runs (5 atoms, 245 k-points, 1,960-point k-mesh for the density of states): 33 to 50 s each on 16 vCPUs.", "Our DFT code, r²SCAN+SOC single point with density of states (5 atoms, 245 k-points, 1,960-point k-mesh for the density of states): 4.4 min on 16 vCPUs (Intel Xeon).", "Together these used 3.4 vCPU-hours."]}}